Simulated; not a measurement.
{"formula": "Mg3ZrZn4", "space_group": "P4/mmm", "property": "optical response and colour of a metal", "method": {"name": "r²SCAN", "program": "dft", "known_error": "In our tests on 21 metals, its reflectance near 633 nm missed the measured one by 4 percentage points in the median, but by 19 to 28 in copper, TiN and AuAl₂, and in an earlier test by 38 in VN."}, "notes": ["The spectrum is that of independent particles, without local fields or spin–orbit coupling. The free electrons' damping isn't calculated, but taken as 0.1 eV. The transitions between bands are smeared by 0.1 eV, and their lifetimes, which would smooth peaks and dips, are left out.", "A reflectance is a flat surface's at normal incidence, and the colour is that of its mirror reflection in daylight. They and ε are means over polarisations. The film is free-standing and has that mean ε, and the sunlight is AM1.5G. The sphere is far smaller than the wavelength, and a value for a range is a mean over photon energy. The dip is the lowest clear local minimum from 390 to 750 nm, and its place is only rough.", "The lowest plasmon is taken as the first energy at which ε₁ rises through zero with an ε₂ under 2, or under 5 if that zero is sharp. The strongest peak of energy loss can lie far higher. Over 8 eV ε₁ often grazes zero, so the plasmon can be many eV wide, and another zero could have counted. Its energy hasn't been tested against measurement."], "values": {"unscreened_plasma_energy_of_free_electrons_eV": 5.26, "least_unscreened_plasma_energy_over_polarisations_eV": 4.45, "polarisation_of_plasmon_and_onset": "across c", "lowest_plasmon_eV": 13.44, "interband_onset_eV": null, "reflectance_percent": {"450 nm": 57, "550 nm": 56, "633 nm": 60, "650 nm": 60}, "permittivity_at_633_nm": {"ε1": -4.9, "ε2": 23}, "dip_in_reflectance": {"wavelength_nm": 550, "reflectance_percent": 56}, "interband_ε2": {"0.5 eV": 25, "0.75 eV": 31, "1 eV": 33, "1.25 eV": 37, "1.5 eV": 33, "2 eV": 22, "3 eV": 18, "5 eV": 5.5}, "plasmonic_quality_−ε1/ε2_at_633_nm": 0.21, "colour_CIELAB": {"L*": 80, "a*": 1, "b*": 0, "C*": 1}, "sunlight_absorbed_by_an_opaque_piece_percent": 38, "daylight_through_a_10_nm_film_percent": 20, "width_of_hyperbolic_range_eV": 0.0, "absorption_of_a_small_sphere_in_water_um2_per_um3": {"400 to 700 nm": 13, "700 to 1350 nm": 4.5}, "mean_interband_ε2_from_800_to_2500_nm": 33}, "structure": {"cell": {"a": 4.488, "c": 6.898}, "sites": [["Mg", "1a", 0, 0, 0], ["Mg", "1b", 0, 0, 0.5], ["Mg", "1c", 0.5, 0.5, 0], ["Zr", "1d", 0.5, 0.5, 0.5], ["Zn", "4i", 0, 0.5, 0.2458]], "relaxed_in": "r²SCAN", "starting_structure": "a calculated one from the Alexandria database"}, "ground_state": {"method": "r²SCAN", "program": "dft", "energy_above_hull_meV_per_atom": 46, "magnetic_order": "none"}, "notes_on_the_results": {"notes": ["The free electrons' plasma energy is 5.26 eV (5.6 across c and 4.4 along c). The plasmon is given for light polarised across c, where the crystal conducts best. That polarisation's ε₁ first rises through zero at 1.04 eV, but with an ε₂ of 23 that is too damped to count as a plasmon. The lowest zero that is sharp, or has little loss, is the plasmon at 13.44 eV.", "Up to 8 eV, the mean ε₂ of the transitions between bands has a local peak of 37 at 1.3 eV. For light polarised across c, the ε₂ of the transitions between bands is already over 1 at 0.3 eV, the lowest energy that is looked at, so no onset is given. A clear window, in which it stays under 1 just above the plasmon, is looked for only where the plasmon lies under 5 eV.", "At 633 nm, by axis, ε is −0.55 + 21i across c and −14 + 28i along c. Depending on the polarisation, it reflects 55% across c and 69% along c, a contrast of 14 points.", "The absorption of a small sphere of it in water has no strong, clear peak between 0.5 and 5 eV, but rises to 56 μm² per μm³ by 5 eV. The sphere's plasmon needs ε₁ near −3.5 and a small ε₂.", "From 0.63 eV to 1.03 eV, ε₁ is negative for one polarisation and positive for another, and that is the widest of several such stretches. But to count as hyperbolic it has to be larger in size than ε₂ in both, and no such range is 0.05 eV wide. Within that stretch it comes nearest at 0.87 eV, where ε is −15 + 26i across c and 12 + 57i along c."]}, "run_times": {"this_property": ["r²SCAN single point with independent-particle optics (8 atoms, 400 k-points, 100-point k-mesh for the optics, 94 bands, k·p interpolation between the k-points): 54 s on 4 vCPUs (AMD EPYC)."]}}